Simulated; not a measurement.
{"property": "migration barrier, by several methods", "host": "ZnO", "host_structure": "wurtzite", "defect": "interstitial Hf", "charge": 4, "unpaired_electrons": 0, "definition": "The highest point of the lowest path that was found on which the guest can travel without end in at least one direction, counted from the defect's lowest form (a form is a relaxed local minimum), at a fixed charge and spin. As for diffusion in equilibrium, the path needn't pass through that form, though a guest that starts there has to get out of it first. The guest may take a host atom's site while that atom stays beside it (within 3.3 Å for the lowest form, unless the path has a lower one, and about 4.7 Å on the way, or 0.3 Å more in the larger cell). It leaves out the energy to form the defect, and any trapping at others. That path is r²SCAN's, for travel within the (0 0 1) plane. A rough first look in r²SCAN tried the charges +4, +3 and +2, and set aside +3 and +2, for which it had no lowest form that held its carriers. This one was taken as the only one left. It needn't be the stable one at a given Fermi level.", "in_every_method": "The structures are r²SCAN's, in fixed supercells on the host's r²SCAN lattice, and the other methods' values are at those. A method shares the doubts of those that it builds on. There is no zero-point, thermal or spin–orbit term, and the two functionals have no added dispersion term. The values are for supercells with no spin polarisation, and a state with opposite moments on two parts of the defect can be lower. A charged cell has a uniform background, and no correction, which would nearly cancel in a barrier.", "check_against_measurements": "The only measured barriers of interstitials in oxides were of H, Li and He in TiO₂, SnO₂ and In₂O₃. The methods agreed far better with each other than with those. The search can miss a lower form or path, which no later method would mend, and a measured barrier can include trapping or be along a harder direction.", "methods": [{"method": "r²SCAN", "program": "dft", "how": "Plane-wave PAW DFT, on the host's r²SCAN lattice, with the supercell fixed and all atoms free. Forms were relaxed from many starts and joined by climbing-image elastic bands, in r²SCAN at 420 eV, in 96 sites with one mean-value k-point. The search then went on from its low forms and hops in 300 sites with one mean-value k-point. In all it took 151 relaxations and 129 bands in r²SCAN. r²SCAN's barrier is from single points on the deciding structures, at 520 eV with 2×2×2 k-points. Those runs were made earlier, and aren't among the times below.", "known_error": "It missed 5 measured barriers in oxides by 0.42 eV on average (at worst 1.16 too low).", "barrier_eV": 1.87}, {"method": "HSE06", "program": "dft", "how": "r²SCAN's value, plus the change from r²SCAN to HSE06 in self-consistent single points, in 96 sites at 520 eV with one mean-value k-point.", "known_error": "It missed 5 measured barriers in oxides by 0.44 eV on average (at worst 1.17 too low).", "barrier_eV": 1.94}, {"method": "RPA+ on r²SCAN's orbitals", "program": "dft", "how": "r²SCAN's value, plus the change from r²SCAN to exact exchange with random-phase correlation and a local short-range correction, evaluated once on r²SCAN's orbitals. That is for the whole cell of 96 sites at 500 eV, without the cores' correlation, at the one k-point (½, ½, 0).", "known_error": "It missed 5 measured barriers in oxides by 0.47 eV on average (at worst 1.16 too low). Another k-point moved its change by up to 0.24 eV in a test with a small gap, and by 0.03 or less in four others.", "barrier_eV": 1.96, "each_run_with_its_scf": ["36.5 minutes on 32 vCPUs, with 29 GiB", "34.3 minutes on 32 vCPUs, with 29 GiB"]}, {"method": "RPA+ on HSE06's orbitals", "program": "dft", "how": "HSE06's value, plus the change from HSE06 to exact exchange with random-phase correlation and a local short-range correction, evaluated once on HSE06's orbitals. That is for the whole cell of 96 sites at 500 eV, without the cores' correlation, at the one k-point (½, ½, 0).", "known_error": "It missed 5 measured barriers in oxides by 0.47 eV on average (at worst 1.16 too low). Other k-points moved its change by up to 0.05 eV in five hops in Si and Ge.", "barrier_eV": 1.98, "each_run_with_its_scf": ["38.9 minutes on 32 vCPUs, with 38 GiB", "37.6 minutes on 32 vCPUs, with 38 GiB"]}, {"method": "CCSD(T) embedded in RPA+", "program": "dft", "how": "The value in RPA+ on HSE06's orbitals, plus the change when coupled cluster with singles, doubles and perturbative triples replaces it for a region around the defect, in the same cell and at the same k-point. It keeps about 8 to 11 virtual natural orbitals for each occupied one, with an MP2 correction for more. The rest of the crystal stays in RPA+.", "known_error": "It missed 5 measured barriers in oxides by 0.46 eV on average (at worst 1.13 too low). A larger region or more virtual orbitals moved it by up to 0.03 eV in five simple closed-shell hops.", "why_null": "It wasn't run, since a region of whole shells, with all the nearest neighbours of the atoms that change, would have over about 48 occupied orbitals, the limit that was set for these machines' memory.", "barrier_eV": null}], "structures": {"about": "r²SCAN's places in the smaller cell, in Å, of the atoms near the change, at the minimum and then at the saddle, where like atoms are paired by nearness. The saddle needn't lie beside the minimum, so the arrows needn't show a single hop, and an atom's periodic image may be nearer to the guest than the place that is shown.", "unit_cell_ang": [[3.235, 0.0, 0.0], [-1.618, 2.802, 0.0], [0.0, 0.0, 5.211]], "supercell_ang": [[0.0, 0.0, 10.422], [0.0, 11.207, 0.0], [-9.705, -5.603, 0.0]], "atoms": ["Hf 0.00 0.00 0.00 → -0.86 -0.39 0.83", "Zn 0.00 -3.33 -1.49 → 1.26 -1.04 -1.33", "O 0.00 -1.98 -0.08 → -0.05 -1.92 -0.17", "O 0.00 0.03 2.09 → 0.06 0.01 2.51", "O -1.69 1.00 -0.28 → -1.69 0.94 -0.38", "O 1.69 1.00 -0.28 → 1.39 0.72 -0.33", "O 1.49 -2.82 -2.92 → 1.61 -2.67 -2.86", "O -1.49 -2.82 -2.92 → -1.82 -2.90 -3.06", "O 3.22 -1.82 -0.36 → 3.02 -1.80 -0.41", "O -3.27 0.02 2.23 → -2.69 -0.09 1.95", "O 0.00 0.04 -2.24 → 0.07 -0.06 -2.87", "O -1.51 -4.54 -0.47 → -1.67 -4.82 -0.43", "O 1.52 -4.54 -0.47 → 1.55 -4.69 -0.37", "Zn 1.72 1.04 -2.37 → 1.65 1.17 -2.39", "Zn 0.00 -1.52 -3.30 → -0.20 -2.00 -3.13", "Zn 1.76 -4.82 -2.49 → 1.59 -4.61 -2.33", "Zn -1.76 -4.82 -2.49 → -1.68 -4.75 -2.40", "Zn 3.19 -1.88 -2.33 → 3.42 -1.85 -2.44", "O 0.00 -5.57 -2.95 → 0.00 -5.53 -3.00", "Zn 1.83 -2.83 0.50 → 1.63 -2.98 0.49", "O -1.64 -2.77 2.41 → -1.48 -2.65 2.15", "O 3.19 -0.02 -2.98 → 3.18 0.04 -2.91", "Zn -1.82 -2.83 0.50 → -1.73 -3.06 0.19", "Zn -3.38 0.02 0.28 → -3.54 0.08 0.14", "Zn 3.38 0.02 0.28 → 3.21 0.10 0.33", "Zn -1.71 1.01 2.78 → -1.67 1.16 3.13", "Zn 0.00 -5.63 0.30 → -0.03 -5.68 0.25", "O -3.22 -1.82 -0.36 → -3.17 -1.82 -0.34", "Zn 0.00 -1.85 2.87 → 0.10 -1.97 3.16", "Zn -1.72 1.04 -2.36 → -1.59 0.95 -2.38"]}, "run_times": ["r²SCAN single point, in the DFT code, 2 runs (97 atoms): 11 to 12 s each on 16 vCPUs (AMD EPYC).", "HSE06 single point, in the DFT code, 2 runs (97 atoms): 60 to 69 s each on 16 vCPUs (AMD EPYC).", "RPA+ single point on r²SCAN's orbitals, in the DFT code, 2 runs (97 atoms): 2,059 to 2,189 s each on 32 vCPUs (AMD EPYC).", "RPA+ single point on HSE06's orbitals, in the DFT code, 2 runs (97 atoms): 2,258 to 2,336 s each on 32 vCPUs (AMD EPYC)."]}